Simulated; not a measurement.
{"material": "amorphous SiO₂/largely crystalline HfO₂ with an oxide layer of 75% Sc and 25% Zr", "family": "dipole layers between amorphous silica and largely crystalline hafnia", "design": {"dopant": "Sc", "codopant": "Zr", "share": 25}, "added_cations_1e14_per_cm2": {"Sc": 5.44, "Zr": 1.81}, "method": "Learned potentials made this structure. NEP89 quenched the two films, and PET-MAD relaxed them, and then, with every mass set to 25 u, melted the middle of the stack at 5000 K, held it at 3200 K for 4.5 ps, cooled it to 1400 K in 9 ps and then to 100 K, and relaxed it. r²SCAN at 500 eV (PAW, Γ point, dipole correction) then relaxed it for up to 12 steps, towards 0.12 eV/Å. Atoms tagged 0 stayed where the potentials put them, and those tagged 2 moved as one body. The undoped stacks' and crystalline oxides' values were calculated beforehand in the DFT code, with the same PAW files. A threshold shift is the vacuum step of a blank, which is the same stack with a layer of HfO₂, less this stack's.", "check_against_measurements": "This method missed its check: for six elements, differences between mean shifts were 0.32 V off, where 0.25 was allowed and predicting no change gives 0.44. That supports a large change's direction, and not its size. The other quantities are unchecked. Measured with Sc alone, in other stacks: −0.05 V for a whole film of its oxide, with fixed charge taken out (Adachi et al., ECS Transactions 11(4), 157, 2007). No measured shift was compared for Zr.", "limits": "There is no silicon channel, gate metal or fixed charge, and the layer was put at the interface by hand. The potentials have no explicit long-range electrostatics. PET-MAD's energies favour large dipoles more than r²SCAN's do, so it probably exaggerates differences between layers. The slab's free faces can set its gap. The melt's height is fixed by an assumed volume for each oxide, which the added thickness mostly repeats.", "note": "This is one small glass. Its step scatters from glass to glass by 0.6 to 1.2 V, depending on the layer, so only the mean of many is a prediction. A state's shares are as the DFT code divides it among the atoms, and another division would give other shares.", "zero_of_the_shifts": "The blank only adds HfO₂ to HfO₂, which should shift nothing, yet its vacuum step lies 0.26 ± 0.05 V from that of the stack with no layer, for an unknown cause. So the zero of these shifts is unsure by about that much, and those from the blank were mostly more negative than the measured ones. This layer's mean shift is negative from the blank and positive from the stack with no layer, so the calculation doesn't show which way it moves a threshold.", "threshold_shift_of_all_cells_V": {"mean": -0.124, "standard_error": 0.065, "cells": 127, "mean_from_the_stack_with_no_layer": 0.14}, "r2SCAN": {"vacuum_step_hafnia_less_silica_eV": -1.357, "slab_gap_eV": 4.093, "highest_filled_state_shares": {"Si": 0.0, "O": 0.95, "Hf": 0.05, "Sc": 0.0, "Zr": 0.0}, "lowest_empty_state_shares": {"Si": 0.01, "O": 0.31, "Hf": 0.04, "Sc": 0.12, "Zr": 0.52}, "threshold_shift_V": -0.422, "largest_force_left_eV_per_angstrom": 0.096, "dopants": {"Sc": {"effective_coordination_number": 4.77, "oxygen_bond_angstrom": 2.077, "share_of_its_oxygens_on_Si": 0.38, "share_of_its_oxygens_on_Hf": 0.62}, "Zr": {"effective_coordination_number": 5.53, "oxygen_bond_angstrom": 2.116, "share_of_its_oxygens_on_Si": 0.3, "share_of_its_oxygens_on_Hf": 0.5}}, "Si_O_Si_bridges": 42, "oxygens_on_one_Si": 12, "O_O_bonds": 0}, "structure_from_the_learned_potentials": {"cell_angstrom": [10.5, 10.5, 29.0], "elements": "Si O O Si O O O O O O O O O O Si O O O O Si O Si O Si O O O Si O O Si O Si Si O O O O O Si O O Si Si Si Si Si O O O O O O Si Si O O O Si Si Si Si O O O O O O Si Si O O O O O Hf O O Hf Hf O O O Hf Hf O Hf O Hf O O Hf O O O O O O O O O O Hf Hf O Hf O Hf Hf Hf O O Hf O O O O O O O O Hf O O O O O O Hf O O Hf O Hf Hf O Hf O Hf Hf Hf O O O O O Sc O Zr O Sc Sc O Sc Zr O O O O Sc Sc O O O O", "tags": "011000001100101101111111010100100110011011101011111001101100001100000110122221121212221222111222221221211121111121112211121121211222111122212122111111111111111111111", "positions_angstrom": [[5.218, 5.362, 8.086], [3.082, 5.809, 15.121], [8.339, 3.834, 9.533], [4.324, 3.213, 6.197], [1.137, 1.319, 6.013], [6.629, 0.207, 6.215], [0.399, 10.289, 8.167], [4.559, 6.758, 7.527], [0.432, 4.508, 9.643], [5.005, 3.765, 14.024], [2.836, 3.386, 5.555], [2.194, 7.564, 6.743], [1.147, 8.473, 9.865], [7.838, 1.337, 8.333], [0.955, 3.008, 9.287], [9.128, 6.316, 10.267], [4.456, 1.588, 6.326], [9.124, 8.907, 10.014], [5.052, 6.974, 11.785], [8.344, 1.654, 12.666], [5.466, 5.466, 9.668], [4.214, 10.006, 9.47], [3.167, 0.609, 9.938], [0.218, 2.484, 14.503], [0.028, 6.51, 5.594], [3.239, 1.517, 12.445], [10.154, 7.907, 7.748], [1.318, 8.806, 11.438], [5.563, 3.87, 5.321], [4.366, 4.037, 7.62], [3.888, 9.379, 14.792], [4.326, 9.26, 6.374], [7.028, 4.199, 6.023], [9.432, 5.045, 9.266], [0.055, 7.968, 12.061], [3.38, 8.829, 8.739], [7.637, 2.713, 6.231], [4.938, 9.416, 10.821], [7.088, 2.546, 13.153], [1.472, 2.885, 6.292], [3.847, 4.606, 11.566], [7.994, 7.879, 12.281], [4.389, 8.401, 11.96], [0.607, 7.782, 6.425], [6.552, 4.028, 13.501], [0.201, 0.11, 6.546], [9.157, 7.707, 11.171], [7.228, 4.785, 14.791], [8.133, 0.141, 13.253], [10.462, 3.248, 15.982], [4.942, 8.946, 13.494], [1.792, 2.91, 7.883], [9.182, 0.542, 6.234], [5.178, 5.434, 11.266], [8.602, 2.206, 9.509], [9.522, 5.233, 7.644], [9.602, 2.502, 13.321], [6.466, 4.87, 12.109], [10.381, 8.952, 8.98], [7.81, 1.194, 6.731], [5.103, 0.162, 6.767], [3.623, 8.076, 7.314], [10.149, 2.083, 9.069], [8.39, 1.635, 11.026], [5.194, 0.178, 8.375], [0.514, 9.245, 5.71], [6.644, 5.122, 7.318], [0.252, 3.848, 5.818], [9.777, 5.136, 6.057], [2.316, 1.102, 11.214], [1.656, 2.486, 10.652], [8.309, 4.967, 5.335], [5.465, 2.494, 19.469], [5.441, 8.509, 21.854], [5.442, 5.79, 21.67], [1.944, 7.045, 23.252], [1.943, 5.791, 21.67], [3.586, 4.58, 19.99], [8.938, 5.861, 19.432], [5.439, 1.789, 23.243], [7.148, 9.937, 20.128], [3.689, 0.496, 23.608], [0.203, 7.058, 19.638], [7.19, 9.627, 22.14], [0.191, 4.382, 22.158], [1.938, 3.264, 21.861], [1.827, 4.519, 15.807], [7.188, 2.936, 23.677], [8.938, 1.789, 23.246], [8.941, 3.268, 21.865], [5.565, 7.108, 17.658], [3.722, 3.165, 18.503], [7.104, 1.061, 18.243], [7.19, 8.191, 23.674], [1.934, 0.541, 21.657], [8.945, 5.795, 21.676], [8.938, 0.542, 21.657], [1.943, 8.511, 21.854], [8.766, 4.473, 17.768], [0.188, 2.936, 23.679], [5.439, 0.538, 21.656], [6.283, 2.738, 16.522], [3.691, 4.379, 22.15], [2.007, 0.509, 19.384], [0.138, 4.525, 19.933], [5.599, 6.017, 19.481], [3.692, 8.193, 23.673], [1.918, 5.879, 19.456], [7.126, 3.13, 18.382], [0.154, 3.058, 18.248], [7.315, 7.113, 19.452], [1.657, 4.521, 17.874], [5.442, 7.043, 23.253], [6.851, 9.771, 15.727], [3.766, 7.042, 19.598], [0.587, 1.098, 17.767], [7.188, 0.495, 23.613], [3.694, 5.748, 23.625], [3.713, 9.819, 20.001], [8.85, 9.436, 18.027], [3.916, 8.285, 16.009], [3.692, 9.628, 22.136], [7.242, 4.58, 19.99], [1.535, 3.412, 14.053], [7.192, 5.748, 23.63], [9.098, 6.978, 17.585], [8.942, 8.514, 21.862], [0.196, 9.929, 19.882], [8.788, 0.35, 19.45], [5.441, 3.263, 21.858], [0.199, 5.748, 23.633], [1.938, 1.789, 23.245], [9.009, 2.33, 19.192], [5.442, 0.47, 19.544], [3.844, 8.366, 18.091], [7.833, 7.502, 15.372], [0.193, 9.629, 22.138], [0.186, 0.494, 23.613], [8.944, 7.046, 23.258], [0.178, 8.453, 18.148], [7.19, 4.382, 22.155], [2.094, 9.546, 17.965], [3.689, 2.937, 23.674], [0.196, 8.192, 23.672], [0.578, 0.976, 14.745], [2.321, 9.22, 14.44], [5.241, 4.405, 15.96], [3.807, 1.14, 18.242], [7.251, 8.27, 17.286], [0.368, 5.953, 15.49], [5.758, 0.755, 16.52], [3.32, 3.378, 12.957], [2.78, 8.293, 11.937], [8.938, 5.726, 15.946], [7.359, 8.92, 13.918], [4.161, 0.346, 15.37], [3.526, 3.442, 16.48], [5.457, 4.576, 18.032], [2.007, 7.105, 17.693], [1.881, 7.455, 15.539], [1.441, 10.463, 16.07], [1.245, 10.427, 11.623], [0.405, 8.773, 16.177], [1.909, 2.495, 19.337], [5.506, 9.611, 17.95]]}, "structure_after_r2SCAN": {"cell_angstrom": [10.5, 10.5, 29.0], "elements": "Si O O Si O O O O O O O O O O Si O O O O Si O Si O Si O O O Si O O Si O Si Si O O O O O Si O O Si Si Si Si Si O O O O O O Si Si O O O Si Si Si Si O O O O O O Si Si O O O O O Hf O O Hf Hf O O O Hf Hf O Hf O Hf O O Hf O O O O O O O O O O Hf Hf O Hf O Hf Hf Hf O O Hf O O O O O O O O Hf O O O O O O Hf O O Hf O Hf Hf O Hf O Hf Hf Hf O O O O O Sc O Zr O Sc Sc O Sc Zr O O O O Sc Sc O O O O", "tags": "011000001100101101111111010100100110011011101011111001101100001100000110122221121212221222111222221221211121111121112211121121211222111122212122111111111111111111111", "positions_angstrom": [[5.218, 5.362, 8.086], [2.818, 5.721, 14.85], [8.348, 3.836, 9.51], [4.324, 3.213, 6.197], [1.137, 1.319, 6.013], [6.629, 0.207, 6.215], [0.399, 10.289, 8.167], [4.559, 6.758, 7.527], [0.44, 4.494, 9.64], [4.654, 3.762, 13.729], [2.836, 3.386, 5.555], [2.194, 7.564, 6.743], [1.124, 8.405, 9.83], [7.838, 1.337, 8.333], [0.953, 2.995, 9.294], [9.141, 6.309, 10.229], [4.456, 1.588, 6.326], [9.122, 8.919, 10.007], [5.087, 6.889, 11.813], [8.015, 1.561, 12.541], [5.531, 5.522, 9.628], [4.228, 9.99, 9.452], [3.2, 0.604, 9.926], [-0.069, 2.468, 14.17], [0.028, 6.51, 5.594], [3.192, 1.492, 12.434], [10.154, 7.907, 7.748], [1.293, 8.735, 11.402], [5.563, 3.87, 5.321], [4.366, 4.037, 7.62], [3.511, 9.319, 14.488], [4.326, 9.26, 6.374], [7.028, 4.199, 6.023], [9.441, 5.036, 9.254], [0.024, 7.926, 12.04], [3.38, 8.829, 8.739], [7.637, 2.713, 6.231], [4.958, 9.33, 10.76], [6.702, 2.324, 13.104], [1.472, 2.885, 6.292], [3.706, 4.661, 11.298], [7.929, 7.8, 12.181], [4.332, 8.282, 11.825], [0.607, 7.782, 6.425], [6.251, 3.855, 13.356], [0.201, 0.11, 6.546], [9.136, 7.689, 11.13], [6.893, 4.688, 14.597], [7.914, 0.038, 13.071], [10.154, 3.183, 15.654], [4.722, 8.917, 13.342], [1.792, 2.91, 7.883], [9.182, 0.542, 6.234], [5.118, 5.381, 11.173], [8.561, 2.211, 9.499], [9.522, 5.233, 7.644], [9.215, 2.52, 13.12], [6.341, 4.647, 11.943], [10.381, 8.952, 8.98], [7.81, 1.194, 6.731], [5.103, 0.162, 6.767], [3.623, 8.076, 7.314], [10.146, 2.048, 9.198], [8.106, 1.602, 10.924], [5.194, 0.178, 8.375], [0.514, 9.245, 5.71], [6.644, 5.122, 7.318], [0.252, 3.848, 5.818], [9.777, 5.136, 6.057], [2.316, 1.044, 11.187], [1.708, 2.49, 10.661], [8.309, 4.967, 5.335], [5.037, 2.432, 19.06], [4.991, 8.442, 21.437], [4.992, 5.723, 21.253], [1.494, 6.978, 22.834], [1.493, 5.724, 21.253], [3.156, 4.512, 19.596], [8.524, 5.797, 19.03], [4.989, 1.722, 22.826], [6.704, 9.859, 19.702], [3.239, 0.429, 23.191], [-0.22, 7.016, 19.274], [6.74, 9.56, 21.723], [-0.259, 4.315, 21.74], [1.488, 3.197, 21.444], [1.444, 4.503, 15.468], [6.737, 2.869, 23.26], [8.488, 1.722, 22.829], [8.49, 3.2, 21.448], [5.083, 7.036, 17.284], [3.282, 3.098, 18.117], [6.662, 1.012, 17.842], [6.74, 8.124, 23.256], [1.484, 0.474, 21.239], [8.495, 5.728, 21.259], [8.487, 0.475, 21.24], [1.493, 8.444, 21.436], [8.346, 4.422, 17.362], [-0.262, 2.869, 23.262], [4.989, 0.471, 21.239], [5.809, 2.719, 16.145], [3.24, 4.312, 21.733], [1.566, 0.452, 18.998], [-0.313, 4.465, 19.525], [5.146, 5.945, 19.086], [3.242, 8.126, 23.255], [1.479, 5.839, 19.068], [6.687, 3.084, 17.946], [-0.254, 2.99, 17.853], [6.88, 7.051, 19.003], [1.258, 4.47, 17.513], [4.991, 6.976, 22.835], [6.52, 9.743, 15.431], [3.313, 6.975, 19.235], [0.21, 1.039, 17.346], [6.737, 0.428, 23.196], [3.244, 5.681, 23.208], [3.278, 9.736, 19.592], [8.435, 9.381, 17.622], [3.446, 8.212, 15.672], [3.242, 9.56, 21.719], [6.799, 4.527, 19.57], [1.184, 3.447, 13.683], [6.742, 5.681, 23.213], [8.741, 6.918, 17.223], [8.492, 8.447, 21.445], [-0.249, 9.87, 19.473], [8.344, 0.285, 19.04], [4.991, 3.196, 21.441], [-0.251, 5.682, 23.216], [1.487, 1.722, 22.827], [8.592, 2.252, 18.746], [4.999, 0.415, 19.135], [3.396, 8.314, 17.744], [7.368, 7.396, 15.122], [-0.258, 9.562, 21.721], [-0.264, 0.427, 23.196], [8.494, 6.979, 22.841], [-0.243, 8.39, 17.742], [6.74, 4.314, 21.738], [1.667, 9.485, 17.587], [3.238, 2.87, 23.256], [-0.254, 8.125, 23.255], [0.391, 0.98, 14.326], [1.984, 9.13, 13.986], [4.68, 4.52, 15.607], [3.338, 1.084, 17.893], [6.805, 8.195, 16.999], [0.001, 5.919, 15.094], [5.389, 0.741, 16.117], [2.983, 3.421, 12.604], [2.752, 8.105, 11.74], [8.541, 5.665, 15.595], [7.052, 8.844, 13.697], [3.68, 0.267, 15.135], [3.092, 3.365, 16.105], [4.987, 4.52, 17.651], [1.564, 7.049, 17.311], [1.465, 7.42, 15.124], [1.136, 10.437, 15.711], [1.249, 10.363, 11.527], [0.048, 8.753, 15.762], [1.456, 2.434, 18.968], [5.061, 9.553, 17.551]]}, "run_times": ["melt and quench of 2 cells with the learned potential PET-MAD, 64 runs (165 atoms): 1,986 to 4,777 s each on 4 vCPUs (AMD EPYC, Intel Xeon).", "r²SCAN relaxation, 128 runs (165 atoms): 116 to 967 s each on 16 vCPUs (AMD EPYC, Intel Xeon).", "HSE06 single point, 4 runs (165 atoms): 430 to 681 s each on 16 vCPUs (AMD EPYC)."]}